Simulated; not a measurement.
{"formula": "CaLaNi10", "space_group": "Pmmm", "property": "relaxed structure and formation energy", "method": {"name": "r²SCAN", "program": "dft", "known_error": "On magnetic metals in our tests, it missed measured formation enthalpies by 0.08 eV per atom and volumes by 2% on average. Its competing phases and elements may have used any of our builds. Put on one zero, their energies agreed within 0.13 meV per atom in nine of ten, but about one magnetic run in fifty ended in another state."}, "notes": ["A learned potential took the relaxation's first steps, and DFT finished it. No distortion of lower symmetry was looked for, except any that an order of spins or orbitals brings, so the crystal may be unstable against one.", "The hull is built from a list of measured and predicted phases of these elements, in the same method. Most of those were relaxed by a learned potential and then loosely by DFT, which in a few left the potential's cell as it was.", "In our tests the cohesive energies of 22 transition metals missed by 0.4 eV per atom on average, and a compound carries its elements' errors in proportion.", "The states at the Fermi level are averaged over about 0.1 eV.", "A label such as Ni1 counts that element's sites, in the structure's order.", "The formation energy is relative to fcc Ca, double hcp La and ferromagnetic fcc Ni.", "Our list of phases has no other structure of this formula, so none was compared.", "r²SCAN can give a metal moments that are too large, or that the real one lacks, and can choose the wrong order."], "values": {"formation_energy_eV_per_atom": -0.156, "energy_above_hull_meV_per_atom": 1, "cohesive_energy_eV_per_atom": 4.53, "band_gap_eV": 0.0, "states_at_fermi_level_per_eV_per_atom": 0.73, "unenhanced_sommerfeld_coefficient_mJ_per_K2_per_mol_of_atoms": 1.71, "density_g_per_cm3": 7.74, "volume_Å3_per_atom": 13.69, "magnetic_order": "ferromagnetic", "kind_of_order_is_decided_in_this_method": true, "net_moment_μB_per_formula_unit": 4.24, "dimensions_of_bonding": 3, "is_polar": false, "nearest_neighbours_Å": {"Ni–Ni": 2.4, "Ca–Ni": 2.81, "La–Ni": 2.85}, "neighbours": {"Ca": "18 Ni at 2.81 to 3.14 Å", "La": "18 Ni at 2.85 to 3.17 Å and 2 La at 3.92 Å", "Ni1": "8 Ni (4 at 2.44 and 4 at 2.48 Å) and 4 La at 3.14 Å [icosahedron]", "Ni2": "8 Ni (4 at 2.40 and 4 at 2.44 Å) and 4 Ca at 3.14 Å [icosahedron]", "Ni3": "9 Ni (6 at 2.42 to 2.44 and 3 at 2.84 to 2.89 Å), 1 Ca at 2.81 Å and 2 La at 2.85 Å", "Ni4": "9 Ni (6 at 2.40 to 2.42 and 3 at 2.79 to 2.84 Å), 2 Ca at 2.83 Å and 1 La at 2.87 Å", "Ni5": "8 Ni at 2.42 to 2.48 Å, 2 Ca at 3.12 Å and 2 La at 3.17 Å [icosahedron]"}, "shortest_distances_of_other_pairs_Å": {"Ca–Ca": 3.92}, "lowest_mixture_of_other_formulas": [{"formula": "LaNi5", "space_group": "P6/mmm", "share_of_atoms": 0.5, "formation_energy_eV_per_atom": -0.235, "structure_is_from": "the Materials Project"}, {"formula": "Ca2Ni7", "space_group": "R-3m", "share_of_atoms": 0.375, "formation_energy_eV_per_atom": -0.105, "structure_is_from": "the Materials Project"}, {"formula": "Ni", "share_of_atoms": 0.125}], "energy_above_that_mixture_meV_per_atom": 1}, "structure": {"cell": {"a": 3.918, "b": 4.92, "c": 8.522}, "sites": [["Ca", "1a", 0, 0, 0], ["La", "1g", 0, 0.5, 0.5], ["Ni", "1d", 0.5, 0, 0.5], ["Ni", "1f", 0.5, 0.5, 0], ["Ni", "2q", 0, 0, 0.3302], ["Ni", "2r", 0, 0.5, 0.1637], ["Ni", "4v", 0.5, 0.2486, 0.2468]], "relaxed_in": "r²SCAN", "before_relaxation": {"source": "a calculated one from the Alexandria database", "space_group": "Pmmm", "cell": {"a": 3.962, "b": 4.964, "c": 8.591}, "sites": [["Ca", "1a", 0, 0, 0], ["La", "1g", 0, 0.5, 0.5], ["Ni", "1d", 0.5, 0, 0.5], ["Ni", "1f", 0.5, 0.5, 0], ["Ni", "2q", 0, 0, 0.3309], ["Ni", "2r", 0, 0.5, 0.1647], ["Ni", "4v", 0.5, 0.2491, 0.2475]]}}, "notes_on_the_results": {"notes": ["The relaxed crystal is itself among the listed phases, one from Alexandria."]}, "run_times": {"relaxation_and_ground_state": ["The learned potential PET-OMat, first guess at the structure, which DFT may not use (12 atoms): 8 s on 4 vCPUs (AMD EPYC).", "r²SCAN single point, 3 runs (12 atoms): from 16 s (280 k-points, light settings) to 30 s (504 k-points) on 4 vCPUs (AMD EPYC), summing to 64 s.", "r²SCAN single point, 11 runs (12 atoms, spin-polarised): from 10 s (280 k-points, light settings) to 20 s (504 k-points) on 16 vCPUs (AMD EPYC), summing to 2.4 min.", "r²SCAN relaxation, 2 runs (12 atoms, 252 k-points): 16 s (9 steps) and 18 s (spin-polarised, 5 steps) on 16 vCPUs (AMD EPYC).", "r²SCAN single point, 2 runs (12 atoms, 280 k-points, spin-polarised, light settings): 43 to 47 s each on 16 vCPUs (AMD EPYC).", "r²SCAN single point with band energies (12 atoms, 504 k-points, bands at 244 k-points, spin-polarised): 37 s on 16 vCPUs (AMD EPYC).", "Together these used 86 vCPU-minutes."]}}